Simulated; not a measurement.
{"defect": "a dangling bond on Si, backed by two Ge and one O", "passivant": "P in place of the Si", "place": "0.4 Å into the Si₀.₇₅Ge₀.₂₅ from interface 4, the lower (001) face of Si₀.₇₅Ge₀.₂₅ under SiO₂", "stack": "HfO₂/SiO₂ on Si₀.₇₅Ge₀.₂₅(001)", "series": ["one dangling bond's passivants (at H114, a dangling bond on Si, backed by two Ge and one O) in a stack of HfO₂/SiO₂ on Si₀.₇₅Ge₀.₂₅(001), by the passivant", "P in place of the Si on the dangling bonds in a stack of HfO₂/SiO₂ on Si₀.₇₅Ge₀.₂₅(001)", "P in place of the X (X is the site's own atom), at the dangling bond that H114 leaves in a stack of HfO₂/SiO₂ on Si(001), and in stacks of the same bonding, by the channel's share of Ge"], "model": "The clean cell has 289 atoms and is 10.9 × 10.9 Å in the plane. It repeats 16 Å of Si₀.₇₅Ge₀.₂₅, 6 Å of amorphous SiO₂, 10 Å of amorphous HfO₂ and 6 Å of amorphous SiO₂, with no vacuum. The cell is a periodic stack of 16 Å of Si₀.₇₅Ge₀.₂₅(001), at Si's r²SCAN lattice in the plane, and 10 Å of amorphous HfO₂, of about 9.5 g/cm³, with 6 Å of amorphous SiO₂ between them on each side. The alloy is ordered, and its outermost plane on each face is all Si. The channel's two faces have 24 Si–O and 4 Si–H bonds, and 2 Si–Si between their own atoms. The film has just enough oxygen to close every shell. The learned potentials NEP89 and PET-MAD melted the film and cooled it over about 160 ps, with restraints that kept the faces' chosen bonds, the layers and a small dipole, and kept it from crystallising. It was chosen from several such quenches for a clean gap and a weak field in the channel, in r²SCAN, as HfO₂/SiO₂ on Si(001), whose elements were then changed. r²SCAN made and undid 12 defects in it, to let it settle, and relaxed its atoms and its period. A real interface has many local structures, and this is only one model.", "method": "Plane-wave PAW DFT in our DFT code, with waves that fade out about a cutoff of 510 eV and end at 561, the one k-point (¼, ¼, ¼) and 0.01 eV of Gaussian smearing. The meta-GGA r²SCAN and the screened hybrid HSE06 each relaxed all the atoms, at a fixed lattice. The learned potential PET-MAD, which knows no charge, relaxed 10 starts of the bare defect and 13 with the passivant, and proposed their forms. Rough neutral single points, and then the relaxed states' orbitals, suggested which charges could be stable with the Fermi level between about -1.6 and 2.5 eV on HSE06's scale below. No charge past ±4 was tried, nor past ±2 in a cell that differs from the clean one only by an O atom or an added H. r²SCAN relaxed the likeliest forms, and any that were built by rule, with the charge +1, 0 or −1 when bare and +2, 0 or −2 with the passivant. HSE06 relaxed the lowest of them, and further starts. Each charge's lowest state was then solved again with a free spin and a search for lower electronic states. A charge counts only if it stays at the defect, and its periodic images are removed by this study's own solution of Komsa and Pasquarello's model for layered dielectrics. The single points are only of the charges that HSE06 holds. So small a cell can't show a shallow level. A layer's band edges are calculated apart, in the same functional on a k-mesh, and lined up by the potential at its inner atoms. They are the bulk material's, and lack a thin layer's confinement, though a monolayer's are those of the lone sheet. A crystal's have r²SCAN's shift from spin–orbit coupling, which nothing else has, and a glass's lie in the tails of its bands. No energy has vibrations or temperature.", "known_errors": "Against 10 measured activation energies of H₂'s reaction with dangling bonds and of the H's loss, with zero-point terms, HSE06 was 0.35 eV off on average (16% of their size). That missed our marks, but beat predicting no change between like cases. The others' mean misses were: HISS 0.36 eV (17%), r²SCAN 0.39 eV (18%). At the Si and Ge of a channel, its barriers counted from H₂ in the gas were on average 0.33 eV too low (21%), and its energies to free an H atom 0.48 eV too high (18%). Some of the measured barriers count from H₂ dissolved in the oxide, which could move that first error by 0.1 eV (6%) either way. Those are all in Si, SiGe, SiC or SiO₂, and no other material's, passivant's or step's energy was checked. r²SCAN's anharmonic X–H stretches were on average 2.6% from 12 measured ones, some of them on free surfaces. That failed our check, as it did no better between like cases than predicting no change. Against 10 measured levels of dangling bonds at Si and SiC under SiO₂, HSE06 was 0.58 eV off on average (28% of the gap). That failed our check, as it did no better between like cases than predicting no change. On Si its +1/0 levels were on average 0.31 eV too low (28%), and its 0/−1 levels 0.13 eV too high (12%). On SiC those of a C adatom over a second-layer C, which may not be the measured centre, were 2.01 eV too high (62%). Against 46 measured levels of main-group defects in bulk crystals, placed in the middle of such stacks' channels, HSE06 gave a value for 43, and was 0.13 eV off on average (7% of the gap). That missed our marks, but beat predicting no change between like cases. Against 24 measured levels of transition metals placed likewise, HSE06 was 0.18 eV off on average (13% of the gap). That passed our check. Against 9 measured levels in insulators, which are less surely assigned, HSE06 gave a value for 7, and was 0.54 eV off on average (8% of the insulator's calculated gap), mostly too low. That missed our marks, but beat predicting no change between like cases. Against 36 measured valence offsets at insulators, HSE06 was 0.73 eV off on average (36% of their size), mostly too low. That missed our marks, but beat predicting no change between like cases. HSE06's isotropic hyperfine couplings were a median of 22% from 9 measured ones. That missed our marks, but beat predicting no change between like cases. This stack's HSE06 barrier for holes from amorphous HfO₂ into amorphous SiO₂, as a mean over its interfaces, is 0.54 eV (53%) under the median of 2 laboratories' measurements. A 4×4 k-mesh moved r²SCAN's formation energies of seven defects by up to 0.03 eV (about 1%) in a stack on Si that is 12 Å wide, and a Si vacancy's by 0.18 eV (about 5%) in one of 11 Å. The search for forms had one round unless the method says two, and it can miss a lower one, above all in a glass. After one round, a harder search put some charge over 0.1 eV lower in r²SCAN in 18 of 70 random defects, by 0.55 eV on average (19% of those formation energies) and up to 1.3. After two, a third round did so in 8 of 50 others, by 0.47 eV on average (23% of those formation energies) and up to 1.0. A state with fewer than two unpaired electrons had our DFT code's light search for lower electronic states, and its standard one lowered none of 180 such states. In 139 defects, VASP's r²SCAN levels on the same structures differed by 0.02 eV on average (0.8% of the first layer's HSE06 gap). In 73 cases drawn at random, a wider search from another seed found a passivated form over 0.1 eV lower in r²SCAN for 21, by up to 3.44 eV (74% of its binding energy). In 69 cases, VASP's r²SCAN binding energy on the same structures differed by 0.03 eV on average (0.5%).", "notes": ["Bare: At a level outside the gap of Si₀.₇₅Ge₀.₂₅, one of the two charges would in time give its carrier to those bands. It stays at the defect here, since this thin cell's gap is wider or its own atoms hold it.", "With the passivant: Other charges were tried only in r²SCAN, which gave none that HSE06 took up. This cell can't show a shallow level."], "conventions": "Edges, levels and orbitals count from each functional's own valence edge of Si₀.₇₅Ge₀.₂₅, where that layer comes nearest to the bare defect. A built-in field makes that edge vary with depth, which moves any energy that changes the charge. A binding energy is what it takes to remove the passivant, and a reaction energy is negative where passivation gives energy off. A solid element has its r²SCAN structure, a dense k-mesh, and no spin unless it's Cr, Mn, Fe, Co or Ni. An energy at an edge or at mid-gap has the Fermi level there in Si₀.₇₅Ge₀.₂₅, and each defect in its lowest held charge. Atoms keep their numbers in the clean stack, added ones follow those, and z runs across the layers. Each near atom is at its periodic image nearest the defect, so a bond may cross the cell's edge. An IAO charge is an atom's charge in our DFT code's intrinsic atomic orbitals.", "band_edges_eV": {"HSE06": {"Si₀.₇₅Ge₀.₂₅": {"valence": 0.0, "conduction": 0.91}, "amorphous HfO₂": {"valence": -3.5, "conduction": 2.05}, "amorphous SiO₂": {"valence": -4.07, "conduction": 3.4}}, "HISS": {"Si₀.₇₅Ge₀.₂₅": {"valence": 0.0, "conduction": 1.17}, "amorphous HfO₂": {"valence": -3.94, "conduction": 2.42}, "amorphous SiO₂": {"valence": -4.61, "conduction": 3.93}}, "TASK": {"Si₀.₇₅Ge₀.₂₅": {"valence": 0.0, "conduction": 0.84}, "amorphous HfO₂": {"valence": -3.25, "conduction": 2.07}, "amorphous SiO₂": {"valence": -3.86, "conduction": 4.64}}, "r²SCAN": {"Si₀.₇₅Ge₀.₂₅": {"valence": 0.0, "conduction": 0.57}, "amorphous HfO₂": {"valence": -2.99, "conduction": 1.46}, "amorphous SiO₂": {"valence": -3.46, "conduction": 2.9}}, "G₀W₀ from HSE06, in the bulk crystal, on HSE06's scale, with no like correction to the defect's levels": {"known_error": "G₀W₀'s edges aren't shown to be better than the hybrids'. It has no vertex terms or vibrations, its gap of Si is 1.41 eV, or 26% over the 1.12 measured at room temperature, and a start from r²SCAN made seven crystals' gaps 6 to 15% narrower.", "Si₀.₇₅Ge₀.₂₅": {"valence": -0.55, "conduction": 0.63}}}, "reaction_energy_at_mid-gap_eV": {"exchanging atoms with black P and Si": {"HSE06": -0.42, "HISS": -0.36, "r²SCAN": -0.3}}, "effect on the gap of Si₀.₇₅Ge₀.₂₅": {"bare, it has a deep level in the gap; with the passivant, it is neutral across the gap": ["HSE06", "HISS", "r²SCAN"]}, "lowest_held_charges_as_the_Fermi_level_rises_through_that_gap": {"bare": {"HSE06": ["0", "−1"], "HISS": ["+1", "0", "−1"], "TASK": ["0", "−1"], "r²SCAN": ["0", "−1"]}, "passivated": {"HSE06": ["0"], "HISS": ["0"], "r²SCAN": ["0"]}}, "charge_transition_levels_eV": {"bare": {"+1/0": {"HSE06": -0.04, "HISS": 0.07, "TASK": -0.43, "r²SCAN": -0.28}, "0/−1": {"HSE06": 0.7, "HISS": 1.04, "TASK": 0.47, "r²SCAN": 0.48}}, "passivated": "No deep level was found."}, "agreement_of_the_functionals": {"all_give_the_reaction_with_the_elements_one_sign": true, "all_give_one_effect_on_the_gap": true}, "bare_at_mid-gap_in_HSE06": [{"charge": "0", "net_spin_moment_mu_B": 1, "atoms": [{"atom": "Si4", "bonds_angstrom": {"O110": 1.636, "Ge10": 2.368, "Ge15": 2.374}, "bond_angles_degrees": [101.9, 104.2, 111.8], "iao_charge": 0.57, "iao_charge_in_the_clean_stack": 0.73}], "largest_move_of_a_host_atom_angstrom": {"within 5 Å": 0.04, "beyond": 0.01}, "hirshfeld_spins": {"Si4": 0.58}, "hyperfine_couplings_MHz": [{"atom": "Si4", "isotope": "Si-29", "isotropic": -480.3, "principal_values": [-606.5, -418.7, -415.6]}, {"atom": "O110", "isotope": "O-17", "isotropic": -27.8, "principal_values": [-44.9, -19.6, -18.9]}, {"atom": "Si20", "isotope": "Si-29", "isotropic": -24.0, "principal_values": [-33.6, -19.6, -18.8]}, {"atom": "Si19", "isotope": "Si-29", "isotropic": -22.0, "principal_values": [-30.6, -18.3, -17.1]}], "localised_orbitals": [{"eV": -0.48, "spin": "up", "filling": 1.0, "share_on_the_near_atoms": 0.71, "largest_shares": {"Si4": 0.37, "Ge10": 0.09, "Ge15": 0.06}}, {"eV": 1.23, "spin": "down", "filling": 0.0, "share_on_the_near_atoms": 0.68, "largest_shares": {"Si4": 0.37, "Ge10": 0.07, "Ge15": 0.07}}], "included_correction_for_periodic_images_eV": 0.0}], "passivated_in_HSE06": [{"charge": "0", "net_spin_moment_mu_B": 0, "atoms": [{"atom": "P290", "bonds_angstrom": {"O110": 1.628, "Ge10": 2.358, "Ge15": 2.363}, "bond_angles_degrees": [97.7, 99.9, 104.7], "iao_charge": 0.41}], "new_bonds_angstrom": {"Ge10–P290": 2.36, "Ge15–P290": 2.36, "O110–P290": 1.63}, "largest_move_of_a_host_atom_angstrom": {"within 5 Å": 0.09, "beyond": 0.03}, "included_correction_for_periodic_images_eV": 0.0, "near_atoms_angstrom": {"P290": [0.0, 0.0, 0.0], "O110": [-1.16, -1.11, -0.3], "Ge10": [-1.27, 1.41, 1.4], "Ge15": [1.37, -1.24, 1.47], "Si3": [-2.11, -2.36, 0.16], "Si19": [-2.63, 0.05, 2.84], "Si7": [3.02, -2.45, 0.26], "Si18": [0.16, 2.79, 2.79], "Si20": [0.17, -2.66, 2.97], "Ge23": [2.85, 0.16, 2.81], "Si1": [-2.52, 3.12, 0.18], "O115": [2.91, 2.58, -1.09], "O155": [-1.78, -1.44, -3.35], "O113": [-2.31, -3.15, -1.24], "O117": [2.65, -3.08, -1.2], "Si11": [-3.9, -1.32, 1.35], "O108": [4.15, -1.31, 0.02]}}], "charges_tried_and_not_held_with_the_passivant": {"r²SCAN": {"+2": "a hole lay in the stack's own filled states, wholly or in part", "−2": "an electron lay in the stack's own empty states, wholly or in part"}}, "run_times": ["r²SCAN relaxation in our DFT code, 11 runs (288 to 289 atoms): 176 to 862 s each on 16 vCPUs (AMD EPYC, AMD EPYC 9755, Intel Xeon 6975P-C).", "search of the defect's forms with the learned potential PET-MAD, 3 runs (288 atoms): 193 to 332 s each on 16 vCPUs (AMD EPYC).", "r²SCAN single point with a search for lower states in our DFT code, 5 runs (288 to 289 atoms): 209 to 419 s each on 32 vCPUs (AMD EPYC).", "r²SCAN rough single points on the proposed forms in our DFT code, 2 runs (288 atoms): 117 to 163 s each on 16 vCPUs (AMD EPYC).", "r²SCAN relaxation in our DFT code, 6 runs (288 atoms): 195 to 680 s each on 32 vCPUs (AMD EPYC, Intel Xeon).", "HSE06 relaxation in our DFT code, 2 runs (288 to 289 atoms): 642 to 882 s each on 32 vCPUs (AMD EPYC, AMD EPYC 9755).", "HSE06 single point with a search for lower states in our DFT code, 4 runs (288 to 289 atoms): 78 to 87 s each on one H200.", "HSE06 relaxation in our DFT code, 3 runs (288 atoms): 27 to 43 s each on one H200.", "HISS single point with a search for lower states in our DFT code, 3 runs (288 atoms): 98 to 116 s each on one H200.", "HISS single point with a search for lower states in our DFT code (289 atoms): 105 s on one H100.", "TASK single point with a search for lower states in our DFT code, 4 runs (288 to 289 atoms): 211 to 557 s each on 32 vCPUs (AMD EPYC).", "HSE06 single point with a search for lower states in our DFT code (288 atoms): 1,924 s on 60 vCPUs (Intel Xeon).", "HISS single point with a search for lower states in our DFT code (288 atoms): 3,451 s on 60 vCPUs (Intel Xeon).", "relaxations with a learned potential, and not DFT, 2 runs (288 atoms): 4 to 11 s each on one shared H100."]}